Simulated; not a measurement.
{"formula": "CoIr3", "space_group": "P4/mmm", "property": "band gap", "method": {"name": "HSE06, without phonons or spin–orbit coupling", "program": "dft", "known_error": "In our tests HSE06 closed several narrow gaps, of up to 0.3 eV, and an optical one of 0.75 eV. A zero can also be false where the real crystal has a lower symmetry."}, "notes": ["The remaining notes are on the crystal's structure and ground state.", "r²SCAN puts the magnetic metals Cr, Fe and Co too low in energy beside many of their compounds, so one that has been made can seem unstable, most of all where that element is among its competing phases.", "r²SCAN can give a metal moments that are too large, or that the real one lacks, and can choose the wrong order."], "caution": "The crystal's structure or ground state is in some doubt; see the notes after the results.", "values": {"band_gap_eV": 0.0}, "structure": {"cell": {"a": 2.698, "c": 7.382}, "sites": [["Co", "1a", 0, 0, 0], ["Ir", "1b", 0, 0, 0.5], ["Ir", "2h", 0.5, 0.5, 0.2401]], "relaxed_in": "r²SCAN", "starting_structure": "a calculated one from the Alexandria database"}, "ground_state": {"method": "r²SCAN", "program": "dft", "energy_above_hull_meV_per_atom": 30, "band_gap_eV": 0.0, "band_gap_with_spin_orbit_eV": 0.0, "magnetic_order": "ferromagnetic"}, "notes_on_the_results": {"notes": ["Neither spin has a gap at the Fermi level in HSE06.", "The remaining notes are on the crystal's structure and ground state.", "Another structure of this formula, one built by analogy with a form of NiIr₃, in space group I4/mmm, lies 27 meV per atom below the crystal."]}, "run_times": {"this_property": ["HSE06 single point with band energies (4 atoms, 288 k-points, bands at 6 k-points, spin-polarised): 19 s on 16 vCPUs (AMD EPYC).", "HSE06 single point (4 atoms, 288 k-points, spin-polarised): 14 s on 16 vCPUs (AMD EPYC).", "Together these used 8.8 vCPU-minutes."]}}